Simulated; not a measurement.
{"title": "Bi dissolved in Ta", "series": ["Bi in elemental metals, on the host's site", "Guests in Ta, on the host's site"], "method": "Plane-wave PAW DFT in our DFT code, in a neutral periodic cell of the ideal crystal, of fixed size, at 0 K, with no zero-point energy or spin–orbit coupling. The learned potential PET-OMat-S 1.0 proposed starting structures, and gives none of the values. r²SCAN relaxed them with quicker settings: a 2×2×2 k-mesh, a smearing of 0.2 eV, coarser grids, larger cores for a host's late metals, and plane waves that fade out around 390 eV. r²SCAN's energies are single points at those structures, on a 5×5×5 mesh (interpolated from a coarser one) with that cutoff at 390 eV and a search for lower electronic and magnetic states, and are extrapolated from a smearing of 0.1 eV to none. PBEsol, RPBE and optB86b-vdW gave single points on the coarse mesh, with spin only where r²SCAN has moments and with those structures stretched to each one's own lattice, and take r²SCAN's correction for the mesh. Tantalum has 13 valence electrons.", "definitions": "A solution energy is that of putting one guest atom in the crystal, and is positive where that costs energy. The guest comes from rhombohedral Bi. A removed host atom joins the host. A relaxation volume is by how much the defect would swell a free crystal, from the cell's pressure. The strain energy is roughly what that swelling would take off the solution energy, and hasn't been taken off. A route's highest saddle includes the making of any vacancy, and so is its activation energy in equilibrium, along its easiest direction. Routes and sites that aren't listed aren't compared, and may be lower.", "known_errors": "These solution energies haven't been checked against measurements. In metals, solutes' activation energies by vacancies were on average 6% off the measured ones, and their differences 74%. That misses our mark for the differences. In tests, a final mesh 1.6 times as dense moved 9 solution energies by 0.03 eV on average (0.9% of their size, and 0.06 eV at most). Cells of twice the size moved 15 solution energies by 0.05 eV on average (1.4% of their size, and 0.19 eV at most). VASP in our DFT code's place moved 9 solution energies by 0.01 eV on average (0.3% of their size, and 0.03 eV at most).", "host": {"name": "Ta", "structure": "body-centred cubic", "space_group": "Im-3m (229)", "r²SCAN lattice constants, Å": [3.305, 3.305, 3.305], "r²SCAN bulk modulus, GPa": 201, "supercell": "108 sites, at least 14.02 Å from their images"}, "sites": {"on the Ta site": {"solution energy, eV": {"r²SCAN": 0.61, "PBEsol": 0.84, "RPBE": 0.9, "optB86b-vdW": 0.94}, "agreement": "r²SCAN, PBEsol, RPBE and optB86b-vdW put it from 0.61 to 0.94 eV, a spread of 54% of r²SCAN's value.", "in r²SCAN": {"guest's nearest atoms' distances, Å": {"Ta": [2.98, 2.98, 2.98, 2.98, 2.98, 2.98, 2.98, 2.98, 3.32, 3.32, 3.33, 3.33, 3.33, 3.33]}, "guest's Bader charge, e": -0.86, "guest's Bader volume, Å³": 24.2, "guest's moment, μB": 0.0, "relaxation volume, Å³": 6.3, "those distances in the perfect crystal, Å": {"Ta": [2.86, 2.86, 2.86, 2.86, 2.86, 2.86, 2.86, 2.86, 3.31, 3.31, 3.31, 3.31, 3.31, 3.31]}, "guest's distance from the site, Å": 0.0, "largest move of a host atom, Å": 0.12, "strain energy of the fixed cell, eV": 0.01, "atoms around the guest (x y z from it, Å)": "Ta 1.72 1.72 1.72; Ta -1.72 1.72 -1.72; Ta 1.72 1.72 -1.72; Ta -1.72 1.72 1.72; Ta 1.72 -1.72 1.72; Ta 1.71 -1.72 -1.72; Ta -1.72 -1.72 1.72; Ta -1.72 -1.72 -1.72; Ta 3.32 0.00 0.00; Ta -3.32 0.00 0.00; Ta 0.00 3.33 0.00; Ta 0.00 0.00 3.33; Ta 0.00 0.00 -3.33; Ta 0.00 -3.33 0.00"}}}, "compared": {"each route's highest saddle over the guest on its lowest site, eV": {"by vacancies": {"r²SCAN": 3.73, "PBEsol": 3.7, "RPBE": 3.39, "optB86b-vdW": 3.61}}}, "run_times": ["r²SCAN relaxation of the perfect supercell, in our DFT code (108 atoms): 93 s on 16 vCPUs (AMD EPYC).", "r²SCAN single points at the full cutoff, on the fine mesh with a search for lower electronic states, and on the coarse mesh, in our DFT code (108 atoms): 811 s on 16 vCPUs (AMD EPYC).", "single points in PBEsol, RPBE, optB86b-vdW, in our DFT code (108 atoms): 147 s on 8 vCPUs (AMD EPYC).", "relaxations of a reference crystal or molecule in each functional, in our DFT code, 4 runs (1 to 6 atoms): 5 to 50 s each on 8 vCPUs (AMD EPYC, Intel Xeon 6975P-C).", "a search for single sites' forms with the learned potential PET-OMat-S 1.0, which only proposes structures (108 atoms): 32 s on 4 vCPUs (Intel Xeon).", "r²SCAN relaxations of one site, in our DFT code (108 atoms): 173 s on 8 vCPUs (AMD EPYC 9755).", "r²SCAN single points at the full cutoff, on the fine mesh with a search for lower electronic states, and on the coarse mesh, in our DFT code (108 atoms): 55 s on one H100.", "single points in PBEsol, RPBE, optB86b-vdW, in our DFT code (108 atoms): 11 s on one H100."]}